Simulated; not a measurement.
{"fragment": "Hf(HN(CH3)2)(NH)", "formula": "HfC2H8N2", "face": "HfN(100)", "about": "Part of a network of reactions for the thermal atomic layer deposition of HfN on itself. The slab was cut from the crystal at rev-vdW-DF2's lattice (a = 4.529 Å), and is 6.9 Å thick, with its lowest 50% of atoms held and Hf and N outermost. In rev-vdW-DF2 it had the lowest surface energy of 6 endings with the film's own formula, of 6 low-index faces that aren't polar, each in its smallest cell. In rev-vdW-DF2's tests of this slab with Cl, CO and an adatom, a finer k-mesh than the energies' moved an energy of adsorption by up to 0.02 eV (1.1%), a wider cell (where the site was the same) by 0.01 eV (0.6%), and more held layers by 0.07 eV (3.0%), where the percentages are of those energies' mean size. Its low work function can bring the program's warning of density in the vacuum, but 7.5 Å more vacuum moved the energies of NH₃, NH₂ and Br by at most 0.001 eV (0.1% of their binding). Vibrations are taken on a rigid slab, so by the reduced mass the stretch of a bond to one of its N, other than H's, can be a quarter or more too low.", "method": "Plane-wave PAW DFT. rev-vdW-DF2 made the structures and vibrations, from starts that learned potentials proposed, and r²SCAN+rVV10, optB88-vdW and RPBE are single points on those structures. optB88-vdW is close kin to rev-vdW-DF2, so their agreement shows little, and RPBE has no dispersion, so it binds large fragments too weakly. A star marks what is adsorbed. Each fragment is alone in its cell on a clean face, where a film that grows is crowded and rough. Energies are electronic, with no zero-point energy unless they say so. The slab is Hf40N40, with its lowest 40 atoms held, in a cell of 1.03 nm² by 25 Å, with a dipole correction. Its k-mesh is 2×2 shifted for structures and 3×3 for energies, which are extrapolated from a Gaussian smearing of 0.2 eV. Each energy had a search for lower electronic states. rev-vdW-DF2's also tested for a magnet, and the other methods have spin only where it found one. Free molecules and solids were relaxed in rev-vdW-DF2 too, in cells and meshes of their own, and each method has one cutoff for them and the slab. Atoms count as bonded within 1.22 times the sum of their covalent radii plus 0.1 Å, and hollows of different stacking aren't told apart. Wavenumbers are with the slab held still, so by the reduced mass the stretch of a bond to one of its atoms is too low, by up to about half where that atom is much the lighter.", "search": "The learned potential PET-MAD relaxed 112 starts, which were made by docking it at random sites. It then tried 96 changes to the lowest. Another learned potential relaxed 144 more starts. DFT relaxed 5 of the proposed structures.", "known_errors": ["Against 9 binding energies of H, O and small molecules on Ru, Rh and Ir, derived from measurements, the mean absolute error was 0.33 eV (29% of the mean size) in rev-vdW-DF2, 0.49 (43%) in r²SCAN+rVV10, 0.33 (29%) in optB88-vdW and 0.29 (25%) in RPBE. In rev-vdW-DF2, all of them were too strong. RPBE's error is mostly that of NH₃ and two alkanes, which it binds too weakly or not at all. In rev-vdW-DF2, 7 differences between them of over 0.2 eV (0.61 on average) were 25% off, and 100% had the right sign. So rev-vdW-DF2 missed our pass mark (0.2 eV and 25%, with differences under 50% off and 85% right in sign). Trends between faces are barely tested. No measured case had a halogen, a precursor or a large ligand, or was on Mo or a compound.", "In all 26 whole reactions that were checked against tabulated enthalpies (of metal halides, carbonyls and RuO₄), all four methods put the way from the gaseous precursor to the film too far uphill, by a mean 1.6 to 1.9 eV a molecule (47% to 57% of the mean size). Their spread doesn't show this error, and how it's shared among the steps is unknown.", "A random 75 early fragments were searched again, about three times as hard and from another seed. In rev-vdW-DF2 that found a state over 0.1 eV lower (3% of a mean formation energy) in 6 of them, by at most 0.8 eV. The larger ones among them had had about 50 to 65 starts on PET-MAD, where later ones have 112."], "first_starts_that_became_something_else_on_PET-MAD": {"Hf(NH)* + HN(CH3)2*": 1}, "formation_energy_eV": {"reaction": "Hf(solid) + 2 CH4(g) + 2 NH3(g) → Hf(HN(CH3)2)(NH)* + 3 H2(g)", "rev-vdW-DF2": 0.61, "r²SCAN+rVV10": 0.59, "optB88-vdW": 0.33, "RPBE": 1.9, "range": "1.57 eV, 183% of their mean size (0.28 eV without RPBE)", "signs": "agree"}, "in_rev-vdW-DF2": {"bonded": "Hf to 4 Hf and 1 N; N to 1 Hf", "bonds_to_the_slab_Å": {"Hf1–N(s)": [2.13], "Hf1–Hf(s)": [3.08, 3.14, 3.21, 3.22], "N12–Hf(s)": [2.13]}, "own_bonds_Å": {"Hf1–N6": 2.35, "C2–N6": 1.48, "N6–C8": 1.48, "Hf1–N12": 1.97}, "bader_charge_e": -0.08, "bader_charges_e": {"Hf1": 1.13, "C2": 0.3, "N6": -1.07, "C8": 0.29, "N12": -1.48}, "work_function_eV": {"clean": 2.87, "with_it": 2.07}, "d_band_centre_of_the_bonded_atoms_when_clean_eV": 1.44, "largest_move_of_a_slab_atom_Å": 0.22, "wavenumbers_cm-1": "34 49 55 72 87 111 139 157 170 210 220 269 310 401 408 516 632 855 939 995 1051 1098 1189 1214 1379 1396 1410 1426 1443 1448 1458 2912 2923 2988 2992 3016 3027 3177 3440", "structure_Å": "Hf1 0.00 0.00 2.12; C2 0.13 -1.15 5.14; H3 -0.11 -1.90 5.91; H4 1.19 -1.24 4.86; H5 -0.03 -0.15 5.56; N6 -0.71 -1.32 3.93; H7 -0.49 -2.23 3.50; C8 -2.15 -1.28 4.23; H9 -2.43 -0.28 4.60; H10 -2.71 -1.48 3.30; H11 -2.42 -2.03 4.99; N12 0.93 1.74 2.18; H13 1.27 2.36 2.91; Hf(s) 1.07 2.04 0.07; Hf(s) 2.09 -1.10 -0.04; Hf(s) -2.06 0.99 -0.04; Hf(s) -1.00 -2.13 -0.08; N(s) 0.03 -0.03 -0.01"}, "run_times": ["a search for a fragment's poses with the learned potential PET-MAD (93 atoms): 538 s on 16 vCPUs (AMD EPYC).", "relaxations with a learned potential, and not DFT (93 atoms): 21 s on one shared H100.", "rev-vdW-DF2 relaxation of a slab, 6 runs (80 to 93 atoms): 41 to 938 s each on 16 vCPUs (AMD EPYC, Intel Xeon).", "rev-vdW-DF2 single point on a slab, with a search for lower electronic states, 3 runs (80 to 93 atoms): 50 to 881 s each on 16 vCPUs (AMD EPYC, Intel Xeon).", "r²SCAN+rVV10 single point on a slab, with a search for lower electronic states, 2 runs (80 to 93 atoms): 185 to 216 s each on 16 vCPUs (AMD EPYC).", "optB88-vdW single point on a slab, with a search for lower electronic states, 2 runs (80 to 93 atoms): 68 to 136 s each on 16 vCPUs (AMD EPYC, Intel Xeon).", "RPBE single point on a slab, with a search for lower electronic states, 2 runs (80 to 93 atoms): 60 to 69 s each on 16 vCPUs (AMD EPYC).", "rev-vdW-DF2 force constants of an adsorbate by finite differences in the DFT code, 3 runs (93 atoms): 540 to 1,767 s each on 16 vCPUs (AMD EPYC, Intel Xeon)."]}